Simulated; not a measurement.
{"formula": "Au13Zn3", "space_group": "P4mm", "property": "orbital make-up of the electronic states", "method": {"name": "r²SCAN, with Löwdin's projections of the states", "program": "our DFT code", "known_error": "In our tests on 61 crystals, our DFT code and VASP agreed within 0.05 eV on a centre and 1 point on a share nine times in ten, but another choice of orbitals often changes a share by 10 to 60% of itself, and typically moves a centre by 0.1 eV, or by 0.3 for an early metal's d and 0.7 for a metal's p."}, "notes": ["Our DFT code projects the states on free atoms' orbitals, made orthogonal by Löwdin's method, and our own script averages over energy, so counts and shares are approximate.", "A shell's centre is the mean energy of the middle 80% of its filled states, over all its element's atoms, and its marks are the means around their 10% and 90% points. Its count includes its share of the bonds, so a formally empty shell has one too.", "In our tests against measurement (in arXiv:1505.05245 and arXiv:2007.11150), r²SCAN put the d states of Zn and Cd 1.6 to 3.2 eV too high.", "Energies are from the Fermi level, and states are counted down to −12 eV, or −17 for Zn 3d. A shell may have gaps between its marks, so its centre is a mean and needn't be a level. Weight in a distant band can pull a mark far out, and the centre too.", "Densities of states are of both spins, and are converged to about 5%, except beside narrow peaks and in dips. Those at the Fermi level are averaged over about 0.1 eV, so beside a steep edge they take in its tail.", "These states are calculated without spin–orbit coupling, which would split Au 5d."], "caution": "Some of these results are doubtful; see the notes after them.", "structure": {"cell": {"a": 4.037, "c": 16.574}, "sites": [["Au", "1a", 0, 0, 0], ["Au", "1a", 0, 0, 0.2431], ["Au", "1a", 0, 0, 0.4939], ["Au", "1b", 0.5, 0.5, 0.5005], ["Au", "1b", 0.5, 0.5, 0.7498], ["Au", "2c", 0.5, 0, 0.1215], ["Au", "2c", 0.5, 0, 0.3665], ["Au", "2c", 0.5, 0, 0.6279], ["Au", "2c", 0.5, 0, 0.874], ["Zn", "1a", 0, 0, 0.7505], ["Zn", "1b", 0.5, 0.5, 0.2484], ["Zn", "1b", 0.5, 0.5, 0.9927]], "relaxed_in": "r²SCAN", "starting_structure": "a guess, made by putting other elements into another crystal's structure, and relaxing or resizing it with learned potentials"}, "values": {"filled_shells": {"Au 5d": {"electrons_per_atom": 9.8, "centre_eV": -4.58, "lower_mark_eV": -6.6, "upper_mark_eV": -2.6}, "Zn 3d": {"electrons_per_atom": 10.0, "centre_eV": -7.77, "lower_mark_eV": -8.0, "upper_mark_eV": -6.8}}, "states_at_the_fermi_level_per_eV_per_atom": 0.26, "mean_states_per_eV_per_atom_in_ranges_from_the_fermi_level": {"−1.5 to 0 eV": 0.28, "−0.3 to 0 eV": 0.27, "0 to 0.3 eV": 0.23, "0 to 1.5 eV": 0.26}, "shares_at_the_fermi_level_percent": {"Au 5d": 25, "the rest": 75}, "states_at_the_fermi_level_per_eV_per_atom_of_its_element": {"Au 5d": 0.08, "Zn 3d": 0.004}}, "ground_state": {"method": "r²SCAN", "program": "our DFT code", "energy_above_hull_meV_per_atom": 12, "magnetic_order": "none"}, "notes_on_the_results": {"notes": ["Within 1.5 eV of the Fermi level the density of states, per eV and atom and averaged over about 0.1 eV, is highest (0.34) at the lower end of that range. Within 1.5 eV of the Fermi level it is lowest (0.21) at the upper end of that range.", "The rest of the states lies in shells that aren't named, such as most elements' outer s, or in no orbital, as between the atoms. At the Fermi level it is so large that the named shells are a poor description. Most metals' empty p shells aren't projected on, so their neighbours' counts and shares take in part of that weight."]}, "run_times": {"this_property": ["Our DFT code, r²SCAN single point with density of states (16 atoms, 243 k-points, 1,024-point k-mesh for the density of states): 48 s on 16 vCPUs (AMD EPYC)."]}}